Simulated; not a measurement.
{"formula": "LiGeNbO5", "space_group": "Pnma", "property": "Seebeck coefficient against doping and temperature", "of": {"carriers": "holes"}, "method": {"name": "Boltzmann equation at a constant relaxation time, on r²SCAN's bands with spin–orbit coupling", "program": "The DFT code and BoltzTraP2 26.3.1", "known_error": "In our only tests with gaps over 1 eV in r²SCAN, on three oxides and TiCoSb, whose gaps reach 2.2 eV, it fell short of all 14 measured coefficients, typically by a third."}, "notes": ["BoltzTraP2 interpolated the bands from 111 k-points that symmetry leaves distinct, and misses further points near the edges by about 2 meV.", "Each mass is that of one parabolic band with as many holes and the same conductivity or Seebeck coefficient.", "The values without an axis are for grains of all orientations side by side.", "While one sign of carrier conducts, the coefficient depends on how the relaxation time changes with energy, and not on its length. The second set of values has scattering in proportion to the density of states, which in doped crystals missed measurements by more, nearly always falling short, and sometimes had the wrong sign.", "Doping only moves the Fermi level in the static crystal's bands, which is crude at 10²¹ per cm³. Phonon drag and polarons are left out, and whether the crystal can be so doped or so heated isn't calculated.", "The remaining notes are on the crystal's structure and ground state.", "In a wide-gap oxide of Ti, V, Nb, Ta, Mo or W, the gap in r²SCAN is typically 0 to 15% below the measured edge of absorption, by our tests."], "caution": "Some of these results are doubtful; see the notes after them.", "values": {"net_doping_per_cm3": [1e+18, 1e+19, 1e+20, 1e+21], "seebeck_coefficient_microvolt_per_K": {"300 K": [692, 494, 298, 120], "600 K": [760, 562, 364, 167], "900 K": [792, 594, 396, 197]}, "seebeck_coefficient_with_scattering_by_density_of_states_microvolt_per_K": {"300 K": [632, 434, 242, 86], "600 K": [721, 523, 326, 138], "900 K": [763, 564, 366, 171]}, "seebeck_coefficient_by_axis_microvolt_per_K": {"a": {"300 K": [694, 496, 300, 118], "600 K": [752, 553, 355, 155], "900 K": [781, 583, 384, 185]}, "b": {"300 K": [701, 502, 307, 124], "600 K": [766, 567, 369, 172], "900 K": [794, 596, 397, 198]}, "c": {"300 K": [674, 476, 281, 113], "600 K": [760, 562, 364, 174], "900 K": [803, 604, 406, 212]}}, "conductivity_over_relaxation_time_1e18_per_ohm_m_s": {"300 K": [0.0089, 0.089, 0.88, 7.9], "600 K": [0.007, 0.07, 0.69, 6.3], "900 K": [0.0054, 0.054, 0.54, 4.9]}, "conductivity_over_relaxation_time_by_axis_1e18_per_ohm_m_s": {"a": {"300 K": [0.0086, 0.086, 0.85, 7.8], "600 K": [0.0066, 0.066, 0.66, 5.9], "900 K": [0.0049, 0.049, 0.49, 4.4]}, "b": {"300 K": [0.011, 0.11, 1.1, 11], "600 K": [0.0096, 0.096, 0.95, 8.8], "900 K": [0.0076, 0.076, 0.75, 7.0]}, "c": {"300 K": [0.0065, 0.065, 0.63, 5.0], "600 K": [0.0047, 0.047, 0.47, 4.2], "900 K": [0.0038, 0.038, 0.38, 3.5]}}, "fermi_level_below_the_valence_band_top_eV": {"300 K": [-0.14, -0.08, -0.02, 0.06], "600 K": [-0.35, -0.23, -0.11, 0.03], "900 K": [-0.57, -0.39, -0.21, -0.02]}, "conductivity_mass_in_electron_masses": {"300 K": [3.2, 3.2, 3.2, 3.6], "600 K": [4.0, 4.0, 4.1, 4.5], "900 K": [5.2, 5.2, 5.2, 5.7]}, "seebeck_mass_in_electron_masses": {"300 K": [4.7, 4.7, 4.7, 4.5], "600 K": [3.9, 3.9, 3.9, 3.6], "900 K": [3.4, 3.4, 3.4, 3.1]}, "highest_power_factor_over_relaxation_time_1e10_W_per_m_K2_s": {"300 K": 12, "600 K": 18, "900 K": 19}, "doping_at_that_power_factor_per_cm3": {"300 K": 6e+20, "600 K": 8e+20, "900 K": 1e+21}, "seebeck_coefficient_at_that_power_factor_microvolt_per_K": {"300 K": 159, "600 K": 187, "900 K": 197}, "gap_of_these_bands_eV": 4.11}, "structure": {"cell": {"a": 7.77, "b": 6.713, "c": 7.519}, "sites": [["Li", "4a", 0, 0, 0], ["Ge", "4c", 0.1304, 0.25, 0.3671], ["Nb", "4c", 0.3381, 0.25, 0.7729], ["O", "4c", 0.1148, 0.25, 0.8369], ["O", "4c", 0.3152, 0.25, 0.4997], ["O", "4c", 0.444, 0.25, 0.0008], ["O", "8d", 0.1245, 0.0399, 0.232]], "relaxed_in": "r²SCAN", "starting_structure": "a measured one from the Crystallography Open Database"}, "ground_state": {"method": "r²SCAN", "program": "dft", "energy_above_hull_meV_per_atom": 5, "magnetic_order": "none"}, "notes_on_the_results": {"notes": ["The bands have a gap of 4.11 eV, against a gap of 4.12 eV without spin–orbit coupling.", "Within 0.3 eV of their top, the valence bands have maxima at the zone-boundary point k = (0, 0, 0.5) (one valley, shared by 2 bands) and at Γ (one valley, 0.28 eV lower). Here k is in the reciprocal axes of the conventional cell. Valleys with a barrier of under 15 meV between them count as one.", "The highest power factor is sought among the dopings of 10¹⁷ to 10²¹ per cm³ that give the coefficient the carriers' own sign, and leave the Fermi level within 0.5 eV of the gap. At 900 K it is still rising at one of those limits."]}, "run_times": {"this_property": ["r²SCAN+SOC single point with band energies, 2 runs (32 atoms, 36 k-points): 40 s (bands at 26 k-points) and 2.2 min (bands at 125 k-points) on 16 vCPUs (Intel Xeon).", "BoltzTraP2, band interpolation and Boltzmann transport (32 atoms, 32 bands, 111 irreducible k-points): 5 s on 4 vCPUs (AMD EPYC).", "BoltzTraP2, band interpolation and search for valleys (32 atoms, 32 bands, 111 irreducible k-points): 2 s on 4 vCPUs (AMD EPYC).", "Together these used 46 vCPU-minutes."]}}